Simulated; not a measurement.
{"reaction": "[VF₅(OH)]⁻ + H⁺ + e⁻ ⇌ [VF₅(H₂O)]⁻", "what": "Reduction of V(V) with 5 × fluoride, at a net charge of −1, to V(IV), with a proton for each electron", "ligand": {"name": "fluoride", "as_a_neutral_molecule": "HF", "SMILES_without_its_movable_protons,_and_with_its_donors_numbered": "[F-:1]"}, "about": "An equilibrium in water at 25 °C and infinite dilution, of the sort that decides what wet etches, cleans and polishes dissolve and keep in solution. A complex here has one central atom, and is given in its lowest form found, with whatever number of bound waters that has. Ions and ligands are crossed to fill series, so many of these species would really precipitate, polymerise or react further, or form too slowly to be seen, and none of that is considered.", "series": ["Reduction of M(V) with 5 × fluoride, at a net charge of −1, to M(IV), with a proton for each electron", "Reduction of V(V) with 5 × L, at a net charge of −1, to V(IV), with a proton for each electron", "Reduction of V(V) with n × fluoride, at a net charge of −1, to V(IV), with a proton for each electron", "Reduction of V(V) with 5 × fluoride, at a net charge of q, to V(IV), with a proton for each electron"], "method": {"solvent": "There are two models of the water, both inside a continuum. The fuller one gives each solute 12 explicit outer waters, beyond any that are bound to its centre. The other has no outer waters. The continuum has no hydrogen bonds, and hydrates small or highly charged ions too weakly, so without outer waters a reaction that neutralises charge is often too favourable by many powers of ten.", "structures": "The learned potential OrbMol-v2, with a cheap continuum and corrections from DFT, searched the number of bound waters, the donors, the protons' places, the shape and the conformation. The lowest forms were then relaxed in B3LYP-D4 by PySCF, in C-PCM water with SMD's radii, with def2-SVP on H to F, def2-TZVP on heavier atoms (less the main groups' f functions), and diffuse functions on N, chalcogens and halogens. They were ranked by their free energy in ωB97M-V, the main method, less 8 kJ/mol for each bound water, which is our estimate of its gain from outer waters. The lowest was given outer waters, as were any close second and any likely form with one or two more bound waters, which may last only among outer ones. The lowest of those was then taken, by that method and the potential's vibrations, or by DFT's own where those were in doubt. It's used in every method. The model with no outer waters uses the form from which that cluster was begun, which needn't be its own lowest. Except under its clusters, a species is described below as it is with no outer waters.", "outer_waters": "The learned potential searched about 250 arrangements of the outer waters on that form, and B3LYP-D4 relaxed the whole of the likeliest cluster in which the solute keeps its protons and ligands. Its vibrations are from one-sided differences of DFT's forces, less the potential's estimate of their anharmonic error. A solute X has the chemical potential of X(H₂O)₁₂, less that of (H₂O)₁₂ at a twelfth of the liquid's concentration. One minimum so stands for the liquid's many arrangements. Bound waters may come off as it relaxes, which leaves more than 12 outer ones, and those further ones are subtracted at water's own chemical potential. The solute's conformation isn't searched again among the waters, so it may keep an inner hydrogen bond that they would really open. A free ligand, or an ion with only water's ligands, usually has the mean of two or three independent searches. Any CCSD(T) value with outer waters is ωB97M-V's, plus what CCSD(T) changes in the reaction without them, in which each proton is for this counted as H₃O⁺ less H₂O. There is none if a species has another form among the waters.", "free_energies": "All methods share the terms for nuclear motion: a rigid rotor with B3LYP-D4's unscaled harmonic vibrations, from differences of its forces, with Grimme's free-rotor entropy for modes under about 100 cm⁻¹. Small imaginary wavenumbers, which waters' nearly free turns often give, count as real. The terms include the spin's multiplicity and the symmetry number, which for a complex and its clusters is that of its donors on the nearest ideal polyhedron, halved if it's chiral and its ligand isn't. A linear complex has the whole molecule's, if that is larger. Other forms, conformers and orbital degeneracy aren't counted. Solutes are at 1 mol/L, and water is the pure liquid.", "stand_ins": "So it searched again, with a closed-shell element standing in for the centre, for the forms and outer waters of [VF₅(OH)]⁻, and for the forms and outer waters of [VF₅(H₂O)]⁻. DFT relaxed both results with the real element, and the second was taken if it was clearly lower or a new form.", "energies": "Final energies are single points by PySCF, in the def2-TZVPD basis with density fitting, in SMD's continuum of water at 25 °C, with SMD18's radii for Br and I and at least 2 Å for each metal. Elements past Kr have def2's scalar-relativistic core potentials, and there is no other relativity, no spin–orbit coupling and no counterpoise correction. The second continuum is C-PCM, with 1.2 times the van der Waals radii (1.32 Å for H, and at least 2.4 Å for metals) and no surface tensions. The values in a vacuum are on the same structures. There most ions with two or more negative charges don't bind their last electrons, which only the basis holds in. Open shells are unrestricted. Several fillings of the centre's open shell were tried where its levels lie close.", "water": "With outer waters, a water molecule's chemical potential is the step from (H₂O)₁₂ to (H₂O)₁₃, by the means of about 16 searches of each. Without them, it's that of one molecule in the continuum, at 55.34 mol/L.", "electrons": "The electron is at the standard hydrogen electrode, with H₂ gas at 1 bar calculated in the same method.", "properties": "Charges, spins and Wiberg's bond orders are of ωB97M-V's orbitals in SMD, in intrinsic atomic orbitals that are built on the free atoms' Hartree–Fock orbitals. The frontier levels are that calculation's too, where the lowest empty one is often a diffuse state, and the dipole is about the centre of mass.", "tests": "Of 464 species that were searched again with twice the starts, 13 came out over 14 kJ/mol lower with outer waters, which is 2.5 powers of ten in a constant, and 13 as much higher. The largest fall was 25 kJ/mol. Of 925 searches of outer waters on ions that had several, 1 ended over 25 kJ/mol above their middle one, or the lower of two. Such a stray is left out, but wouldn't be noticed in a complex with a ligand, which nearly always has only one. In 189 reactions with no outer waters, ωB97M-V/def2-QZVPPD was 2.9 kJ/mol from the main method on average (4.2% of their free energies' mean size). In 189 reactions with no outer waters, ωB97M-V by Psi4 was 0.9 kJ/mol from the main method on average (1.3% of their free energies' mean size).", "runs": "The runs below include those on rival forms, whose warnings needn't apply to the forms that are used."}, "no_value_with_outer_waters": "No cluster of [VF₅(OH)]⁻ lasted in DFT: in 5 attempts, a hydroxide or hydronium ion split off.", "results": [{"model": "with no outer waters", "equation": "[VF₅(OH)]⁻ + H⁺ + e⁻ ⇌ [VF₅(H₂O)]⁻", "known_error": "Against 76 potentials that were measured, or follow from measured constants, ωB97M-V's values with no outer waters were 0.47 V off on average (83% of their mean size), with a mean error of +0.43. The other methods' average misses were: PBE0-D3(BJ) 0.36, r²SCAN-D4 0.27, LC-ωPBE-D3(BJ) 0.44, CCSD(T) 0.29 (on 12). Between like-charged cases that differ only in the ion or the ligand, the 104 changes were off by 29% of their measured mean size, and 99% of the 83 of 0.2 V or more had the right sign. Within one oxidation state, the 46 changes were off by 18% of their measured mean size, and 100% of the 35 of 0.2 V or more had the right sign. The check of ωB97M-V, whose marks were 0.3 V, 50% and 85%, was missed. For the 6 with this case's charges, the mean error was +0.29, with a standard deviation of 0.45. Too few have this ion or this ligand to give an error for those.", "standard potential against the hydrogen electrode, in V": {"ωB97M-V": 2.12, "PBE0-D3(BJ)": 1.84, "r²SCAN-D4": 1.04, "LC-ωPBE-D3(BJ)": 2.12}, "agreement": "The 4 methods agree in sign, and span 1.08, or 51% of ωB97M-V's value. They share the structures and the model of the water, whose errors aren't in that spread.", "in_another_continuum": {"ωB97M-V in C-PCM": 2.08}}], "change_per_unit_of_pH_V": -0.059, "free_energy's_parts_kJ_per_mol, with H₂ as the reductant": {"ωB97M-V energy in a vacuum": -181.7, "ωB97M-V SMD solvation": -50.4, "B3LYP-D4 nuclear motion, with spin and symmetry": 27.6, "total with no outer waters": -204.4}, "species": [{"species": "[VF₅(OH)]⁻", "spin": "singlet", "coordination_number": 6, "shape": "octahedral", "opposite_each_other": ["F and F", "F and F", "F and OH"], "bonds_to_the_centre": [{"donor": "F", "B3LYP-D4_lengths_Å": [1.786, 1.809, 1.809, 1.812, 1.83], "ωB97M-V_bond_orders": [0.76, 0.7, 0.7, 0.7, 0.66]}, {"donor": "OH", "B3LYP-D4_lengths_Å": [1.768], "ωB97M-V_bond_orders": [1.11]}], "ωB97M-V_charges_e": {"V": 1.74, "F, on average": -0.51, "OH": -0.21}, "most_positive_proton": {"on": "O", "ωB97M-V_charge_e": 0.436, "B3LYP-D4_bond_length_Å": 0.975}, "ωB97M-V_levels_eV": {"highest filled": -12.026, "lowest empty": -2.066}, "ωB97M-V_dipole_D": 4.36, "ωB97M-V_SMD_solvation_energy_kJ_per_mol": -232.9, "B3LYP-D4_zero_point_energy_kJ_per_mol": 61.6, "symmetry_number": 4, "searched": {"relaxations by the learned potential": 704, "constitutions ranked by DFT": 13, "forms that DFT began to relax": 14}, "B3LYP-D4_harmonic_wavenumbers_cm⁻¹": "126 137 157 217 281 290 309 326 337 365 466 482 551 572 586 643 719 3732", "B3LYP-D4_atoms_Å": "V 0.000 0.000 0.000; F -1.008 0.545 -1.370; F 1.471 0.311 -1.005; F 0.110 -1.723 -0.606; F -1.506 -0.525 0.853; F 1.022 -0.551 1.391; O 0.007 1.608 0.735; H 0.465 1.831 1.566"}, {"species": "[VF₅(H₂O)]⁻", "spin": "doublet", "spins_tried": ["doublet"], "ωB97M-V_⟨S²⟩": 0.754, "coordination_number": 6, "shape": "octahedral", "opposite_each_other": ["F and F", "F and F", "F and H₂O"], "bonds_to_the_centre": [{"donor": "F", "B3LYP-D4_lengths_Å": [1.793, 1.795, 1.811, 1.861, 1.861], "ωB97M-V_bond_orders": [0.73, 0.73, 0.69, 0.58, 0.58]}, {"donor": "H₂O", "B3LYP-D4_lengths_Å": [2.175], "ωB97M-V_bond_orders": [0.25]}], "ωB97M-V_charges_e": {"V": 1.72, "F, on average": -0.57, "H₂O": 0.15}, "ωB97M-V_spin_on_the_centre": 0.95, "most_positive_proton": {"on": "O", "ωB97M-V_charge_e": 0.436, "B3LYP-D4_bond_length_Å": 0.972}, "ωB97M-V_levels_eV": {"highest filled": -10.259, "lowest empty": -0.863}, "ωB97M-V_dipole_D": 7.54, "ωB97M-V_SMD_solvation_energy_kJ_per_mol": -283.3, "B3LYP-D4_zero_point_energy_kJ_per_mol": 92.2, "symmetry_number": 4, "searched": {"relaxations by the learned potential": 352, "constitutions ranked by DFT": 6, "forms that DFT began to relax": 16}, "other_forms": [{"form": "[VF₅]⁻", "spin": "doublet", "shape": "trigonal bipyramidal", "donors": {"F": 5}, "free_energy_above_it_with_no_outer_waters_kJ_per_mol": {"ωB97M-V": 14.8, "PBE0-D3(BJ)": 7.9, "r²SCAN-D4": 15.9, "LC-ωPBE-D3(BJ)": 7.8}}], "B3LYP-D4_harmonic_wavenumbers_cm⁻¹": "92 127 156 164 221 236 238 258 279 284 305 467 493 538 577 582 610 653 1575 3744 3817", "B3LYP-D4_atoms_Å": "V 0.000 0.000 0.000; F -1.369 1.077 0.657; F 1.059 0.537 1.344; F 1.361 -1.103 -0.629; F 0.432 1.264 -1.223; F -1.198 -0.913 -0.976; O -0.538 -1.510 1.470; H -0.942 -2.307 1.089; H 0.203 -1.827 2.014", "its_clusters_with_outer_waters": [{"hydrogen_bonds_given_to_the_outer_waters": 2, "hydrogen_bonds_taken_from_them": 5, "ωB97M-V_charge_on_them_e": -0.02, "B3LYP-D4_bonds_to_the_centre_Å": {"F": [1.815, 1.816, 1.826, 1.856, 1.89], "H₂O": [2.007]}, "ωB97M-V_chemical_potential_less_that_with_no_outer_waters_kJ_per_mol": -5.7}], "the_first_cluster's_B3LYP-D4_atoms_Å": "V 0.000 0.000 0.000; F -0.544 1.732 0.026; F 0.797 0.188 1.666; F 0.403 -1.770 -0.006; F 1.570 0.425 -0.831; F -0.861 -0.197 -1.671; O -1.740 -0.481 0.878; H -2.329 -1.215 0.534; H -1.950 -0.350 1.847; O -2.959 2.793 0.938; H -3.598 2.057 0.763; H -2.098 2.436 0.645; O -4.025 -1.421 -3.874; H -3.339 -1.952 -3.393; H -4.865 -1.868 -3.689; O -0.033 -3.414 2.243; H 0.147 -2.947 1.405; H 0.020 -2.696 2.921; O -2.041 -2.615 -2.390; H -2.508 -2.706 -1.528; H -1.491 -1.819 -2.249; O 0.127 -1.217 3.923; H -0.805 -0.907 3.934; H 0.512 -0.685 3.196; O -3.500 3.473 -1.861; H -3.332 3.455 -0.898; H -3.505 2.521 -2.099; O -3.272 -2.486 0.087; H -3.114 -3.171 0.794; H -4.223 -2.300 0.091; O -2.621 -4.185 2.048; H -1.660 -3.947 2.147; H -2.629 -5.125 1.812; O -2.667 2.494 3.640; H -2.808 2.692 2.678; H -3.463 2.818 4.087; O -3.422 0.676 -2.165; H -2.498 0.408 -1.975; H -3.744 0.005 -2.812; O -2.398 -0.175 3.432; H -3.237 -0.616 3.634; H -2.550 0.797 3.589; O -4.685 0.757 0.257; H -4.423 -0.030 0.758; H -4.268 0.638 -0.634"}], "run_times": ["a search by a learned potential (OrbMol-v2, with a cheap continuum), with single points by B3LYP-D4 in C-PCM water in PySCF, 2 runs (3 to 11 atoms): 18 to 71 s each on 8 vCPUs (AMD EPYC, Intel Xeon).", "relaxation of the likeliest forms by B3LYP-D4 in C-PCM water, in PySCF, 3 runs (3 to 8 atoms): 17 to 110 s each on 4 vCPUs (AMD EPYC).", "a search by a learned potential (OrbMol-v2, with a cheap continuum), with single points and forces by B3LYP-D4 in C-PCM water in PySCF, 2 runs (9 to 11 atoms): 109 to 111 s each on 8 vCPUs (AMD EPYC, Intel Xeon).", "relaxation of the likeliest forms by B3LYP-D4 in C-PCM water, in PySCF, 4 runs (9 to 11 atoms): 65 to 413 s each on 8 vCPUs (AMD EPYC).", "a search by a learned potential (OrbMol-v2, with a cheap continuum and a closed-shell stand-in for the centre), with single points by B3LYP-D4 in C-PCM water in PySCF (11 atoms): 64 s on 8 vCPUs (AMD EPYC).", "a search by a learned potential (OrbMol-v2, with a cheap continuum and a closed-shell stand-in for the centre), with single points and forces by B3LYP-D4 in C-PCM water in PySCF, 2 runs (9 to 11 atoms): 106 to 156 s each on 8 vCPUs (AMD EPYC).", "vibrations by B3LYP-D4 in C-PCM water, in PySCF, 5 runs (2 to 9 atoms): 5 to 230 s each on 4 vCPUs (AMD EPYC, Intel Xeon).", "def2-TZVPD single points in PySCF, in four functionals in SMD water, and in ωB97M-V also in C-PCM and a vacuum, 7 runs (2 to 9 atoms): 5 to 265 s each on 4 vCPUs (AMD EPYC, Intel Xeon).", "a search for forms with more bound waters by a learned potential (OrbMol-v2, with a cheap continuum), with single points by B3LYP-D4 in C-PCM water in PySCF (11 atoms): 28 s on 8 vCPUs (AMD EPYC).", "a search of outer waters by a learned potential (OrbMol-v2, with a cheap continuum), 3 runs (44 to 45 atoms): 430 to 837 s each on 32 vCPUs (AMD EPYC, Intel Xeon).", "relaxation with outer waters by B3LYP-D4 in C-PCM water, in PySCF, 5 runs (44 to 45 atoms): 604 to 1,962 s each on 16 vCPUs (AMD EPYC, Intel Xeon).", "a search of outer waters by a learned potential (OrbMol-v2, with a cheap continuum), with a closed-shell stand-in for the centre, 2 runs (44 to 45 atoms): 999 to 1,268 s each on 32 vCPUs (AMD EPYC).", "vibrations with outer waters by B3LYP-D4 in C-PCM water, in PySCF, 2 runs (45 atoms): 1,394 to 1,917 s each on 32 vCPUs (AMD EPYC).", "def2-TZVPD single points in PySCF, in three functionals in SMD water (45 atoms): 1,109 s on 16 vCPUs (AMD EPYC).", "relaxation by B3LYP-D4 in C-PCM water, in PySCF (2 atoms): 17 s on 4 vCPUs (AMD EPYC)."]}